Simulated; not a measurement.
{"formula": "Mg6Ga5Sn", "space_group": "Immm", "property": "Bader charges", "method": {"name": "r²SCAN, with Bader's analysis of the density", "program": "our DFT code", "known_error": "In our tests on over 100 crystals, our DFT code's and VASP's mean charges of an element differed by 0.01 e in the median, and by about 0.3 e at most, in perchlorates, where our DFT code's match a calculation with all the electrons."}, "notes": ["Sites are numbered by element in the order of the structure's list, and are given only where an element's atoms differ by 0.05 e or more.", "A Bader charge is not an oxidation state: in a salt it's usually smaller, and in an alloy it also counts how the atoms share the space.", "Our own script averages the atoms' charges, and gives any maximum of the density on a bond between two like atoms of a non-metal or metalloid to those atoms.", "Electrons between the atoms, as in an electride, count as an atom's unless the density has a maximum there.", "The values leave out spin–orbit coupling."], "values": {"mean_charges_e": {"Mg": 1.51, "Ga": -1.5, "Sn": -1.6}, "charges_of_unlike_sites_e": {"Ga1": -1.66, "Ga2": -1.58, "Ga3": -1.34}, "mean_basin_volumes_Å3": {"Mg": 6.9, "Ga": 30.6, "Sn": 36.7}}, "structure": {"cell": {"a": 4.32, "b": 8.233, "c": 12.995}, "sites": [["Mg", "4g", 0, 0.2334, 0], ["Mg", "8l", 0, 0.258, 0.3312], ["Ga", "2b", 0, 0.5, 0.5], ["Ga", "4i", 0, 0, 0.1704], ["Ga", "4j", 0.5, 0, 0.3316], ["Sn", "2c", 0.5, 0.5, 0]], "relaxed_in": "r²SCAN", "starting_structure": "a calculated one from the Alexandria database"}, "ground_state": {"method": "r²SCAN", "program": "our DFT code", "energy_above_hull_meV_per_atom": 78, "magnetic_order": "none"}, "run_times": {"this_property": ["Our DFT code, r²SCAN single point with Bader charges (12 atoms, 400 k-points): 13 s on 16 vCPUs (Intel Xeon)."]}}